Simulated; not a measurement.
{"series": "The resistance of grain boundaries in TaN (WC type): twins by 180° on planes through [1-100]", "what_changes": "twice the plane's angle to (0001). A member keeps its usual name, which may be another description of the same boundary.", "about": "These values are gathered from the members' own records, and the series may have further members that aren't given here. A pair of members is compared in the methods that have both. The methods disagree on it if two put it in opposite orders, each by more than any stated margin, and it's otherwise too close to tell if one is within that margin. Signs are counted likewise. A percentage is null where the mean size is within the margin. Agreement between methods doesn't show that they're right.", "quantities": [{"quantity": "the specific resistance at 300 K, in fΩ m²", "methods_and_checks": [{"for": ["(11-28) twin boundary, at 28°", "(11-27) twin boundary, at 31°", "(11-26) twin boundary, at 36°", "(11-25) twin boundary, at 43°", "(11-24) twin boundary, at 52°", "(33-64) twin boundary, at 112°", "(22-41) twin boundary, at 151°"], "about": "Landauer transmission from plane-wave DFT, in r²SCAN, PBEsol and LAK (the meta-GGA of Lebeda, Aschebrock and Kümmel), across one flat, ordered boundary that r²SCAN relaxed from potentials' proposals. The resistance leaves out the perfect crystals' ballistic one. We found no usable measurement of the resistance of a boundary or fault in such a compound. On elemental metals' clean boundaries this method missed its lab check, as in earlier studies, since real polycrystals resisted up to several times as much."}, {"for": ["(22-47) twin boundary, at 59°"], "about": "Landauer transmission from plane-wave DFT, in r²SCAN and PBEsol, across one flat, ordered boundary that r²SCAN relaxed from potentials' proposals. The resistance leaves out the perfect crystals' ballistic one. We found no usable measurement of the resistance of a boundary or fault in such a compound. On elemental metals' clean boundaries this method missed its lab check, as in earlier studies, since real polycrystals resisted up to several times as much."}, {"for": ["(11-23) twin boundary, at 66°", "(22-45) twin boundary, at 76°", "(33-65) twin boundary, at 99°", "(22-43) twin boundary, at 105°", "(44-83) twin boundary, at 138°", "(33-62) twin boundary, at 143°", "(33-61) twin boundary, at 161°", "(44-81) twin boundary, at 166°"], "about": "Landauer transmission from plane-wave DFT, in r²SCAN, PBEsol and LDA, across one flat, ordered boundary that r²SCAN relaxed from potentials' proposals. The resistance leaves out the perfect crystals' ballistic one. We found no usable measurement of the resistance of a boundary or fault in such a compound. On elemental metals' clean boundaries this method missed its lab check, as in earlier studies, since real polycrystals resisted up to several times as much."}, {"for": ["(11-22) twin boundary, at 89°", "(11-21) twin boundary, at 126°", "(11-20) twin boundary, at 180°"], "about": "Landauer transmission from plane-wave DFT, in r²SCAN, PBEsol, LAK (the meta-GGA of Lebeda, Aschebrock and Kümmel) and PBEsol+SOC (with spin–orbit coupling), across one flat, ordered boundary that r²SCAN relaxed from potentials' proposals. The resistance leaves out the perfect crystals' ballistic one. We found no usable measurement of the resistance of a boundary or fault in such a compound. On elemental metals' clean boundaries this method missed its lab check, as in earlier studies, since real polycrystals resisted up to several times as much."}], "members": [{"member": "(11-28) twin boundary, at 28°", "note": "In r²SCAN, PBEsol and LAK: a crystal has few channels. ", "r²SCAN": 61.7, "PBEsol": 54.8, "LAK": 73.8}, {"member": "(11-27) twin boundary, at 31°", "note": "In r²SCAN, PBEsol and LAK: a crystal has few channels. ", "r²SCAN": 84.3, "PBEsol": 52.6, "LAK": 141.0}, {"member": "(11-26) twin boundary, at 36°", "note": "In r²SCAN, PBEsol and LAK: a crystal has few channels. ", "r²SCAN": 183.0, "PBEsol": 106.0, "LAK": 294.0}, {"member": "(11-25) twin boundary, at 43°", "note": "In r²SCAN, PBEsol and LAK: a crystal has few channels. ", "r²SCAN": 185.0, "PBEsol": 69.6, "LAK": 447.0}, {"member": "(11-24) twin boundary, at 52°", "note": "In r²SCAN, PBEsol and LAK: a crystal has few channels. ", "r²SCAN": 557.0, "PBEsol": 162.0, "LAK": 1310.0}, {"member": "(22-47) twin boundary, at 59°", "note": "Few or none of the search's random starts led straight to this form, so a lower one may well exist. In r²SCAN and PBEsol: a crystal has few channels. In the transmission's longer slab r²SCAN leaves a force of 0.10 eV/Å on a relaxed atom.", "r²SCAN": 70.6, "PBEsol": 44.3}, {"member": "(11-23) twin boundary, at 66°", "note": "In r²SCAN, PBEsol and LDA: a crystal has few channels. In LDA: the program warned of lost moment.", "r²SCAN": 52.2, "PBEsol": 28.8, "LDA": 26.9}, {"member": "(22-45) twin boundary, at 76°", "note": "Few or none of the search's random starts led straight to this form, so a lower one may well exist. In r²SCAN, PBEsol and LDA: a crystal has few channels. In PBEsol and LDA: the program warned of lost moment.", "r²SCAN": 71.5, "PBEsol": 60.5, "LDA": 59.3}, {"member": "(11-22) twin boundary, at 89°", "note": "In r²SCAN, PBEsol, LAK and PBEsol+SOC: a crystal has few channels. In PBEsol+SOC: the program warned of cutoff below recommended.", "r²SCAN": 46.0, "PBEsol": 29.4, "LAK": 66.2, "PBEsol+SOC": 151.0}, {"member": "(33-65) twin boundary, at 99°", "note": "Few or none of the search's random starts led straight to this form, so a lower one may well exist. In r²SCAN, PBEsol and LDA: a crystal has few channels. In PBEsol and LDA: the program warned of lost moment.", "r²SCAN": 75.2, "PBEsol": 46.3, "LDA": 45.7}, {"member": "(22-43) twin boundary, at 105°", "note": "In r²SCAN, PBEsol and LDA: a crystal has few channels. In PBEsol and LDA: the program warned of lost moment.", "r²SCAN": 227.0, "PBEsol": 81.0, "LDA": 67.5}, {"member": "(33-64) twin boundary, at 112°", "note": "Few or none of the search's random starts led straight to this form, so a lower one may well exist. In r²SCAN, PBEsol and LAK: a crystal has few channels. ", "r²SCAN": 107.0, "PBEsol": 52.4, "LAK": 157.0}, {"member": "(11-21) twin boundary, at 126°", "note": "In r²SCAN, PBEsol, LAK and PBEsol+SOC: a crystal has few channels. In PBEsol+SOC: the program warned of cutoff below recommended.", "r²SCAN": 38.7, "PBEsol": 45.7, "LAK": 41.1, "PBEsol+SOC": 272.0}, {"member": "(44-83) twin boundary, at 138°", "note": "Few or none of the search's random starts led straight to this form, so a lower one may well exist. In r²SCAN, PBEsol and LDA: a crystal has few channels. In PBEsol and LDA: the program warned of lost moment.", "r²SCAN": 73.0, "PBEsol": 39.8, "LDA": 37.9}, {"member": "(33-62) twin boundary, at 143°", "note": "In r²SCAN, PBEsol and LDA: a crystal has few channels. In LDA: the program warned of lost moment.", "r²SCAN": 50.9, "PBEsol": 42.0, "LDA": 41.3}, {"member": "(22-41) twin boundary, at 151°", "note": "In r²SCAN, PBEsol and LAK: a crystal has few channels. ", "r²SCAN": 61.0, "PBEsol": 59.1, "LAK": 70.6}, {"member": "(33-61) twin boundary, at 161°", "note": "In r²SCAN, PBEsol and LDA: a crystal has few channels. In LDA: the program warned of lost moment.", "r²SCAN": 170.0, "PBEsol": 74.3, "LDA": 69.0}, {"member": "(44-81) twin boundary, at 166°", "note": "Few or none of the search's random starts led straight to this form, so a lower one may well exist. In r²SCAN, PBEsol and LDA: a crystal has few channels. ", "r²SCAN": 111.0, "PBEsol": 63.9, "LDA": 61.2}, {"member": "(11-20) twin boundary, at 180°", "note": "In r²SCAN, PBEsol, LAK and PBEsol+SOC: a crystal has few channels. In PBEsol+SOC: the program warned of cutoff below recommended.", "r²SCAN": 228.0, "PBEsol": 111.0, "LAK": 312.0, "PBEsol+SOC": 321.0}], "agreement": {"margin": 0.02, "all methods": {"on_each_member's_sign": {"agree": 19, "disagree": 0}, "on_each_pair's_order": {"agree": 141, "disagree": 30}}, "PBEsol against r²SCAN": {"on_each_member's_sign": {"agree": 19, "disagree": 0}, "on_each_pair's_order": {"agree": 143, "disagree": 28}, "mean_difference": -64.7, "mean_absolute_difference_as_percent_of_the_mean_size": 50.7, "mean_absolute_difference_in_changes_between_members_as_percent_of_their_mean_size": 74.3}, "LAK against r²SCAN": {"on_each_member's_sign": {"agree": 10, "disagree": 0}, "on_each_pair's_order": {"agree": 44, "disagree": 1}, "mean_difference": 136.0, "mean_absolute_difference_as_percent_of_the_mean_size": 87.7, "mean_absolute_difference_in_changes_between_members_as_percent_of_their_mean_size": 132.7}, "LDA against r²SCAN": {"on_each_member's_sign": {"agree": 8, "disagree": 0}, "on_each_pair's_order": {"agree": 23, "disagree": 5}, "mean_difference": -52.8, "mean_absolute_difference_as_percent_of_the_mean_size": 50.8, "mean_absolute_difference_in_changes_between_members_as_percent_of_their_mean_size": 81.0}, "PBEsol+SOC against r²SCAN": {"on_each_member's_sign": {"agree": 3, "disagree": 0}, "on_each_pair's_order": {"agree": 2, "disagree": 1}, "mean_difference": 144.0, "mean_absolute_difference_as_percent_of_the_mean_size": 137.9, "mean_absolute_difference_in_changes_between_members_as_percent_of_their_mean_size": 74.1}}}]}